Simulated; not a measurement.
{"formula": "KSb", "space_group": "P2_1/c", "property": "point defect", "of": {"defect": "interstitial H"}, "method": {"name": "r²SCAN+rVV10 supercell at one k-point, searched from several starting structures in PBEsol, corrected for its size, and set against HSE06's band edges", "program": "VASP 6.6.1, with our DFT code for the band edges and the permittivity, and pydefect 0.10.1 for the correction", "known_error": "Hydrogen's levels were 0.07 eV from measured ones on average in eight semiconductors; formation energies were 0.5 eV off for Schottky and Frenkel pairs, nearly all in halides, and a like calculation of neutral oxygen vacancies was 0.8 eV off."}, "notes": ["Charges from +1 to −1 were calculated, in a supercell of 48 atoms whose images lie 10.0 Å apart. There, at one mean-value k-point, away from Γ, VASP relaxed 13 defect structures with PBEsol, and then, with r²SCAN+rVV10, the best at each charge that the defect held. A relaxation stops, often at its first step in the second functional, once it is predicted to gain under 4 meV more in the first or 8 meV in the second, and that gain is counted. One that runs out of steps may have up to 50 meV left. The size correction (after Kumagai and Oba) uses a static permittivity of 8.4 to 12.5 by axis.", "H₂ is taken as no richer than at 1000 K and 1 bar, and all else is at 0 K.", "Only its likeliest places were calculated, so a lower one may have been missed. Only the nearest neighbours are listed, so longer bonds may be left out.", "The remaining notes are on the crystal's structure and ground state.", "Without spin–orbit coupling, a narrow gap in r²SCAN+rVV10 of a compound of Sb, Te, Hg or Tl can be too wide as well as too narrow."], "caution": "The crystal's structure or ground state is in some doubt; see the notes after the results.", "structure": {"cell": {"a": 7.149, "b": 6.932, "c": 13.352, "beta": 115.02}, "sites": [["K", "4e", 0.2205, 0.0992, 0.3313], ["K", "4e", 0.2403, 0.6675, 0.5325], ["Sb", "4e", 0.3175, 0.1677, 0.6217], ["Sb", "4e", 0.3207, 0.5995, 0.2869]], "relaxed_in": "r²SCAN+rVV10", "starting_structure": "a measured one from the Crystallography Open Database"}, "values": {"host_band_gap_eV": 1.23, "stable_charges": [1, -1], "transition_levels": [{"charges": "+1/-1", "above_valence_band_eV": 0.72, "below_conduction_band_eV": 0.51}], "formation_energy_with_fermi_level_at_valence_band_top_eV": {"+1": 0.87, "0": 1.73, "-1": 2.31}, "formation_energy_with_fermi_level_in_mid_gap_eV": 1.49, "growth_for_these_energies": {"favours_the_defect": "most", "chemical_potentials_from_elements_at_0_K_eV": {"H": -0.71}, "in_equilibrium_with": ["H₂ gas at 1000 K and 1 bar"]}, "capture_of_a_carrier": {"charge_before": 0, "captures": "electron", "zero_phonon_line_eV": 0.65, "relaxation_energy_eV": 0.82, "mean_phonon_energy_meV": null, "huang_rhys_factor": null, "classical_barrier_to_nonradiative_capture_eV": null, "emission_peak_if_radiative_eV": null, "emission_width_at_300_K_eV": null}}, "ground_state": {"method": "r²SCAN+rVV10", "program": "our DFT code", "energy_above_hull_meV_per_atom": 0, "magnetic_order": "none"}, "notes_on_the_results": {"notes": ["Aligned by the mean electrostatic potential, HSE06's valence-band top lies 0.18 eV below r²SCAN+rVV10's, and its conduction-band bottom 0.12 eV above r²SCAN+rVV10's, whose gap is 0.93 eV with the supercell's settings. These values leave out spin–orbit coupling, which narrows the ground state's gap by 0.03 eV. Unless it is said below, a deep level stays put while those edges move, so its depth changes by that edge's shift.", "The level (+1/−1) takes more than one electron at once (negative U), and there the charge 0 lies 0.14 eV higher.", "At a charge of +1, it has 1 Sb at 1.77 Å. At a charge of −1, it has 1 Sb at 1.91 Å.", "At a charge of 0 the defect can capture an electron from the conduction-band bottom, which frees 0.65 eV. The atoms then rearrange, by 12.6 amu^½ Å in mass-weighted distance, and give 0.82 eV to phonons, which is more than that, so it gives off no light. Of that relaxation, 0.05 eV is the correction for the cell's size, mostly for the ions' polarisation beyond it. The motion and its forces are only those within the cell. An atom moves by 1.5 Å or more, so that distance is too long if a like site lies nearer. By the forces that set off that motion, the phonons' mean energy is 9 meV, and so the Huang–Rhys factor is 87. The two states' parabolas cross 0.01 eV up, which is the classical barrier to capture without light. Any error in HSE06's gap passes into these energies. This capture is at the level (0/−1), 0.58 eV above the valence-band top and 0.65 eV below the conduction-band bottom. That isn't among the levels above, since the state at a charge of 0 misses being stable by 0.14 eV where it comes nearest. In that state, with one unpaired electron and 67% of the atoms' spin on three Sb, it has 1 Sb at 1.77 Å. One pair of parabolas doesn't describe so long a move, so the phonons' energy, the Huang–Rhys factor and the barrier can't be trusted. In our tests in GaN, this method's emission peaks were 0.15 to 0.9 eV too low.", "The remaining notes are on the crystal's structure and ground state.", "Learned potentials relaxed some other structures of this formula and put them higher, and DFT didn't calculate them, so one may still be lower."]}, "run_times": {"this_property": ["Our DFT code, r²SCAN single point (16 atoms, 18 k-points): 23 s on 4 vCPUs (Intel Xeon).", "Our DFT code, r²SCAN single point (16 atoms, 72 k-points): 11 s on 16 vCPUs (AMD EPYC).", "Our DFT code, r²SCAN single point with band energies, 3 runs (16 atoms, 48 k-points): from 7 s (bands at 33 k-points) to 18 s (bands at 91 k-points) on 16 vCPUs (AMD EPYC), summing to 34 s.", "Our DFT code, HSE06 single point with band energies (16 atoms, 24 k-points, bands at 4 k-points): 3.6 min on 32 vCPUs (AMD EPYC).", "Our DFT code, r²SCAN single point with band energies (16 atoms, 36 k-points, bands at 4 k-points): 18 s on 4 vCPUs (AMD EPYC).", "Our DFT code, r²SCAN DFPT Γ-point phonons, permittivity and Born charges with their ground state (16 atoms, 48 k-points, further k-points of its own for the field's response): 3.0 min on 16 vCPUs (AMD EPYC).", "pydefect, finite-size charge corrections, 15 runs: 2 to 3 s each on 4 vCPUs (AMD EPYC), summing to 34 s.", "Its runs, timed or not, include those on the perfect crystal, and any on an element, but not those behind its hull of competing phases."]}}